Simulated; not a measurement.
{"formula": "Ni2O(SO4)", "space_group": "C2/m", "property": "relaxed structure and formation energy", "method": {"name": "r²SCAN+U (U = 2.4 eV on Ni)", "program": "dft", "known_error": "On oxides and halides with a U in our tests, it missed measured formation enthalpies by 0.03 eV per atom and volumes by 1% on average. Its competing phases and elements may have used any of our builds. Put on one zero, their energies agreed within 0.13 meV per atom in nine of ten, but about one magnetic run in fifty ended in another state."}, "notes": ["A learned potential took the relaxation's first steps, and DFT finished it. No distortion of lower symmetry was looked for, except any that an order of spins or orbitals brings, so the crystal may be unstable against one.", "The hull is built from a list of measured and predicted phases of these elements, in the same method. Most of those were relaxed by a learned potential and then loosely by DFT, which in a few left the potential's cell as it was.", "The energies of the metals with a U, and of O₂, F₂ and Cl₂, each have a shift that is fitted to measured formation enthalpies.", "A label such as Ni1 counts that element's sites, in the structure's order.", "The formation energy is relative to Ni's fitted energy, orthorhombic S₈ and O₂'s fitted energy.", "Our list of phases has no other structure of this formula, so none was compared.", "Its gap is called direct or indirect in the zone of the magnetic cell, which is twice as large as the crystal's primitive cell and folds its bands.", "In our tests on oxides of divalent Mn or Ni, the gap in r²SCAN with a U was mostly too narrow, by up to 1.8 eV.", "r²SCAN+U can choose the wrong magnetic order, or give one to a crystal that really has none."], "structure": {"cell": {"a": 9.382, "b": 6.318, "c": 7.553, "beta": 119.96}, "sites": [["Ni", "4e", 0.25, 0.25, 0], ["Ni", "4i", 0.0617, 0, 0.217], ["S", "4i", 0.386, 0, 0.7012], ["O", "4i", 0.1545, 0, 0.0391], ["O", "4i", 0.2799, 0, 0.4807], ["O", "4i", 0.2894, 0, 0.8085], ["O", "8j", -0.0044, 0.3103, 0.7651]], "relaxed_in": "r²SCAN+U (U = 2.4 eV on Ni)", "before_relaxation": {"source": "a calculated one from the Open Quantum Materials Database", "space_group": "C2/m", "cell": {"a": 9.208, "b": 6.26, "c": 7.398, "beta": 119.64}, "sites": [["Ni", "4e", 0.25, 0.25, 0], ["Ni", "4i", 0.0597, 0, 0.2194], ["S", "4i", 0.392, 0, 0.6939], ["O", "4i", 0.1544, 0, 0.0392], ["O", "4i", 0.282, 0, 0.4698], ["O", "4i", 0.2966, 0, 0.8082], ["O", "8j", 0.0028, 0.3074, 0.7533]]}}, "values": {"formation_energy_eV_per_atom": -1.381, "energy_above_hull_meV_per_atom": 68, "band_gap_eV": 2.75, "gap_is_direct": true, "least_direct_gap_eV": 2.75, "density_g_per_cm3": 3.93, "volume_Å3_per_atom": 12.12, "magnetic_order": "antiferromagnetic", "kind_of_order_is_decided_in_this_method": true, "net_moment_μB_per_formula_unit": 0.0, "dimensions_of_bonding": 3, "is_polar": false, "nearest_neighbours_Å": {"S–O": 1.45, "Ni–O": 1.91}, "neighbours": {"Ni1": "6 O (2 at 1.91, 2 at 2.18 and 2 at 2.29 Å, the nearest two 180° apart) [NiO₆ octahedron, uneven bonds, angles 76 to 104°]", "Ni2": "5 O at 1.93 to 2.06 Å", "S": "4 O (1 at 1.45 and 3 at 1.49 Å)", "O1": "4 Ni (2 at 1.91, 1 at 1.93 and 1 at 1.98 Å)", "O2": "1 S at 1.45 Å and 1 Ni at 2.02 Å (S–O–Ni 155°)", "O3 and O4": "1 S at 1.49 Å and 2 Ni at 2.06 to 2.29 Å"}, "shortest_distances_of_other_pairs_Å": {"Ni–Ni": 2.88}, "lowest_mixture_of_other_formulas": [{"formula": "NiSO4", "space_group": "Cmcm", "share_of_atoms": 0.75, "formation_energy_eV_per_atom": -1.521, "structure_is_from": "the Materials Project"}, {"formula": "NiO", "space_group": "Fm-3m", "share_of_atoms": 0.25, "formation_energy_eV_per_atom": -1.234, "structure_is_from": "the Materials Project"}], "energy_above_that_mixture_meV_per_atom": 68}, "notes_on_the_results": {"notes": ["Through its 6 O, Ni1 shares edges with 4 Ni, and corners with 2 Ni (Ni–O–Ni 121°) and 4 S. Through its 5 O, Ni2 shares edges with 3 Ni, and corners with 2 Ni (Ni–O–Ni 121°) and 3 S. Through its 4 O, S shares corners with 7 Ni.", "The relaxed crystal is itself among the listed phases, one from OQMD.", "Occupations of the d shells' natural orbitals, out of 1 for each spin, with U = 2.4 eV on Ni: Ni1, majority 1.00 × 4, 0.98 and minority 1.00 × 2, 0.99, 0.18, 0.06; Ni2, majority 1.00 × 4, 0.99 and minority 1.00 × 2, 0.99, 0.17, 0.11."]}, "run_times": {"relaxation_and_ground_state": ["The learned potential PET-OMat, first guess at the structure, which DFT may not use (16 atoms): 10 s on 4 vCPUs (Intel Xeon).", "r²SCAN+U single point, 13 runs: from 7 s (16 atoms, 48 k-points, light settings) to 50 s (16 atoms, 240 k-points, spin-polarised) on 4 vCPUs, summing to 4.6 min.", "r²SCAN+U single point, 8 runs (32 atoms, spin-polarised): from 5 s (24 k-points, light settings) to 34 s (120 k-points) on 16 vCPUs (AMD EPYC), summing to 1.7 min.", "r²SCAN+U relaxation (16 atoms, 48 k-points, spin-polarised, 6 steps): 52 s on 4 vCPUs (Intel Xeon Platinum 8259CL).", "r²SCAN+U single point with band energies (32 atoms, 120 k-points, bands at 73 k-points, spin-polarised): 4 s on one H100 GPU.", "r²SCAN+U single point with band energies (32 atoms, 120 k-points, bands at 46 k-points, spin-polarised): 2.3 min on 4 vCPUs (Intel Xeon 6975P-C).", "Together these used 59 vCPU-minutes and 4 s of an H100."]}}